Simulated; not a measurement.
{"formula": "LaY2Te3", "space_group": "P-3m1", "property": "optical response and colour of a metal", "method": {"name": "r²SCAN+rVV10", "program": "dft", "known_error": "In our tests on 21 metals, its reflectance near 633 nm missed the measured one by 4 percentage points in the median, but by 19 to 28 in copper, TiN and AuAl₂, and in an earlier test by 38 in VN."}, "notes": ["The spectrum is that of independent particles, without local fields or spin–orbit coupling. The free electrons' damping isn't calculated, but taken as 0.1 eV. The transitions between bands are smeared by 0.1 eV, and their lifetimes, which would smooth peaks and dips, are left out.", "A reflectance is a flat surface's at normal incidence, and the colour is that of its mirror reflection in daylight. They and ε are means over polarisations. The film is free-standing and has that mean ε, and the sunlight is AM1.5G. The sphere is far smaller than the wavelength, and a value for a range is a mean over photon energy. The dip is the lowest clear local minimum from 390 to 750 nm, and its place is only rough.", "r²SCAN+rVV10 misplaces the f levels of La, so the transitions from or to them are unreliable.", "The lowest plasmon is taken as the first energy at which ε₁ rises through zero with an ε₂ under 2, or under 5 if that zero is sharp. The strongest peak of energy loss can lie far higher. Over 8 eV ε₁ often grazes zero, so the plasmon can be many eV wide, and another zero could have counted. Its energy hasn't been tested against measurement."], "values": {"unscreened_plasma_energy_of_free_electrons_eV": 5.12, "least_unscreened_plasma_energy_over_polarisations_eV": 5.05, "polarisation_of_plasmon_and_onset": "none, as they are those of the mean ε", "lowest_plasmon_eV": 15.38, "interband_onset_eV": null, "reflectance_percent": {"450 nm": 10, "550 nm": 22, "633 nm": 41, "650 nm": 44}, "permittivity_at_633_nm": {"ε1": -1.7, "ε2": 3.3}, "dip_in_reflectance": {"wavelength_nm": 470, "reflectance_percent": 9}, "interband_ε2": {"0.5 eV": 8.5, "0.75 eV": 3.4, "1 eV": 2.4, "1.25 eV": 2.1, "1.5 eV": 2.7, "2 eV": 2.8, "3 eV": 1.7, "5 eV": 9.4}, "plasmonic_quality_−ε1/ε2_at_633_nm": 0.53, "colour_CIELAB": {"L*": 56, "a*": 17, "b*": 28, "C*": 33}, "sunlight_absorbed_by_an_opaque_piece_percent": 45, "daylight_through_a_10_nm_film_percent": 76, "width_of_hyperbolic_range_eV": 0.0, "absorption_of_a_small_sphere_in_water_um2_per_um3": {"400 to 700 nm": 26, "700 to 1350 nm": 19}, "mean_interband_ε2_from_800_to_2500_nm": 3.2}, "structure": {"cell": {"a": 4.395, "c": 10.924}, "sites": [["La", "1a", 0, 0, 0], ["Y", "2d", "1/3", "2/3", 0.3375], ["Te", "1b", 0, 0, 0.5], ["Te", "2d", "1/3", "2/3", 0.8183]], "relaxed_in": "r²SCAN+rVV10", "starting_structure": "a calculated one from the Open Quantum Materials Database"}, "ground_state": {"method": "r²SCAN+rVV10", "program": "dft", "energy_above_hull_meV_per_atom": 18, "magnetic_order": "none"}, "notes_on_the_results": {"notes": ["The free electrons' plasma energy is 5.12 eV (5.0 across c and 5.3 along c). The mean ε₁ first rises through zero at 2.25 eV, but with an ε₂ of 2.6 that is too damped to count as a plasmon. With such a loss a zero counts only if its width is under a fifth of its energy, and this one's width is 1.02 eV. The lowest zero that is sharp, or has little loss, is the plasmon at 15.38 eV.", "Up to 8 eV, the mean ε₂ of the transitions between bands has local peaks of 3.2 at 1.8 eV and 9.8 at 5.5 eV. It is already over 1 at 0.3 eV, the lowest energy that is looked at, so no onset is given. A clear window, in which it stays under 1 just above the plasmon, is looked for only where the plasmon lies under 5 eV.", "At 633 nm, depending on the polarisation, it reflects 42% across c and 39% along c, a contrast of 2 points by the unrounded values.", "Between 0.5 and 5 eV, a small sphere of it in water absorbs with its most prominent peak at 1.84 eV, where its cross-section for each volume is 52 μm² per μm³ and ε is −2.6 + 3.0i. The sphere's plasmon needs ε₁ near −3.5 and a small ε₂.", "From 5.82 eV to 6.29 eV, ε₁ is negative for one polarisation and positive for another, and that is the widest of several such stretches. But to count as hyperbolic it has to be larger in size than ε₂ in both, and no such range is 0.05 eV wide. Within that stretch it comes nearest at 6.00 eV, where ε is −0.39 + 7.8i across c and 0.75 + 7.8i along c."]}, "run_times": {"this_property": ["r²SCAN+rVV10 single point with independent-particle optics (6 atoms, 400 k-points, 114 bands, k·p interpolation between the k-points): 81 s on 4 vCPUs (AMD EPYC)."]}}